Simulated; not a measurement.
{"formula": "Rb2CoCl4", "space_group": "Pnma", "property": "relaxed structure and formation energy", "method": {"name": "r²SCAN+U+rVV10 (U = 2.3 eV on Co)", "program": "dft", "known_error": "On oxides and halides with a U in our tests, it missed measured formation enthalpies by 0.03 eV per atom and volumes by 2% on average. Its competing phases and elements may have used any of our builds. Put on one zero, their energies agreed within 0.13 meV per atom in nine of ten, but about one magnetic run in fifty ended in another state."}, "notes": ["The hull is built from a list of measured and predicted phases of these elements, in the same method. Most of those were relaxed by a learned potential and then loosely by DFT, which in a few left the potential's cell as it was.", "The energies of the metals with a U, and of O₂, F₂ and Cl₂, each have a shift that is fitted to measured formation enthalpies.", "A label such as Rb1 counts that element's sites, in the structure's order.", "The formation energy is relative to bcc Rb, Co's fitted energy and Cl₂'s fitted energy.", "In our tests on five chlorides and bromides, the gap in r²SCAN with a U was up to 1.5 eV too narrow.", "r²SCAN+U+rVV10 can choose the wrong magnetic order, or give one to a crystal that really has none."], "caution": "Some of these results are doubtful; see the notes after them.", "structure": {"cell": {"a": 9.251, "b": 7.089, "c": 12.514}, "sites": [["Rb", "4c", 0.0189, 0.25, 0.1742], ["Rb", "4c", 0.3724, 0.25, 0.9129], ["Co", "4c", 0.2746, 0.25, 0.5754], ["Cl", "4c", 0.0184, 0.25, 0.9086], ["Cl", "4c", 0.1839, 0.25, 0.4068], ["Cl", "8d", 0.1767, 0.5064, 0.6538]], "relaxed_in": "r²SCAN+U+rVV10 (U = 2.3 eV on Co)", "before_relaxation": {"source": "a calculated one from the Materials Project", "space_group": "Pna2_1", "cell": {"a": 9.381, "b": 12.933, "c": 7.387}, "sites": [["Rb", "4a", 0.0111, 0.1784, 0], ["Rb", "4a", 0.1304, 0.4091, 0.499], ["Co", "4a", 0.2235, 0.0783, 0.4996], ["Cl", "4a", 0.016, 0.9193, 0.9942], ["Cl", "4a", 0.1774, 0.4184, 0.9953], ["Cl", "4a", 0.1873, 0.6544, 0.2496], ["Cl", "4a", 0.1929, 0.6648, 0.7573]]}}, "values": {"formation_energy_eV_per_atom": -1.768, "energy_above_hull_meV_per_atom": 1, "band_gap_eV": 3.54, "gap_is_direct": false, "least_direct_gap_eV": 3.59, "density_g_per_cm3": 3.01, "volume_Å3_per_atom": 29.31, "magnetic_order": "ferrimagnetic", "kind_of_order_is_decided_in_this_method": false, "net_moment_μB_per_formula_unit": 1.5, "dimensions_of_bonding": 3, "is_polar": false, "nearest_neighbours_Å": {"Co–Cl": 2.26, "Rb–Cl": 3.26}, "neighbours": {"Rb1": "9 Cl at 3.26 to 3.71 Å", "Rb2": "8 Cl at 3.27 to 3.66 Å [3 more Cl at 4.13 to 4.24 Å]", "Co": "4 Cl (3 at 2.26 and 1 at 2.27 Å) [CoCl₄ tetrahedron, angles 105 to 117°]", "Cl1": "1 Co at 2.26 Å and 4 Rb (1 at 3.27, 1 at 3.32 and 2 at 3.71 Å)", "Cl2": "1 Co at 2.27 Å and 5 Rb at 3.26 to 3.66 Å", "Cl3": "1 Co at 2.26 Å and 4 Rb at 3.30 to 3.50 Å"}, "shortest_distances_of_other_pairs_Å": {"Rb–Co": 3.72}, "lowest_mixture_of_other_formulas": [{"formula": "Rb3CoCl5", "space_group": "I4/mcm", "share_of_atoms": 0.643, "formation_energy_eV_per_atom": -1.879, "structure_is_from": "the Materials Project"}, {"formula": "RbCoCl3", "space_group": "P6_3/mmc", "share_of_atoms": 0.357, "formation_energy_eV_per_atom": -1.568, "structure_is_from": "the Materials Project"}], "energy_above_that_mixture_meV_per_atom": 1}, "measured": ["Measured at an unlisted temperature: a = 9.272 Å, b = 7.283 Å and c = 12.723 Å (Amit et al., Israel Journal of Chemistry 10, 715, 1972; COD 1531070). The relaxed volume is 4.5% smaller. In the measured cell, the relaxed fractional coordinates put every atom within 0.24 Å of its measured place. One Co atom's 4 nearest Cl in the measured crystal lie at a mean of 2.16 Å, and in the relaxed one the same atoms lie at a mean of 2.26 Å. Either the calculation or the measurement may be at fault, since published coordinates are often much less sure than the cell.", "Measured: volume 30.68 Å³/atom (diffraction)."], "notes_on_the_results": {"notes": ["DFT reaches this structure both by itself and after a learned potential has taken the relaxation's first steps. No distortion of lower symmetry was looked for, except any that an order of spins or orbitals brings, so the crystal may be unstable against one.", "The crystal's relaxation began in space group Pna2_1 with 28 atoms in the primitive cell, and ended within 0.03 Å of the higher symmetry of space group Pnma.", "Another structure of this formula, one built by analogy with a form of Rb₂CoI₄, in space group P2_1/m, lies 3 meV per atom above the crystal, which counts as a tie, and has nearly the same volume.", "The magnetic order is undecided, since the lowest states are too close to rank with confidence.", "The gap depends on the order: in r²SCAN+U+rVV10 and on the same k-points, another state, with opposed spins and no net moment, has a gap that is 0.07 eV wider.", "Occupations of the d shells' natural orbitals, out of 1 for each spin, with U = 2.3 eV on Co: Co, majority 1.00 × 4, 0.99 and minority 0.99 × 2, 0.12 × 2, 0.11.", "The electrons with a U may settle in several states, and this is the lowest that a search found in this cell.", "The band gap is indirect, from the zone-boundary point k = (0, 0.5, 0) to Γ. Both edges of the gap belong to the minority spin. The least direct gap within one spin lies at Γ. Here k is in the reciprocal axes of the conventional cell."]}, "run_times": {"relaxation_and_ground_state": ["The learned potential PET-OMat, first guess at the structure, which DFT may not use (28 atoms): 9 s on 4 vCPUs (AMD EPYC).", "r²SCAN+U+rVV10 single point, 19 runs (spin-polarised): from 16 s (28 atoms, 12 k-points, light settings) to 28 s (56 atoms, 8 k-points, light settings) on 16 vCPUs, summing to 6.5 min.", "r²SCAN+U+rVV10 single point (28 atoms, 12 k-points, light settings): 28 s on 4 vCPUs (AMD EPYC).", "r²SCAN+U+rVV10 search for the lowest filling of the orbitals, 2 runs (28 atoms, 4 k-points, spin-polarised, light settings): 4.1 to 4.7 min each on 4 vCPUs (AMD EPYC).", "r²SCAN+U+rVV10 search for the lowest filling of the orbitals (28 atoms, 4 k-points, spin-polarised, light settings): 41 s on 16 vCPUs (AMD EPYC).", "r²SCAN+U+rVV10 relaxation, 7 runs (spin-polarised): from 23 s (28 atoms, 8 k-points, 4 steps) to 94 s (28 atoms, 48 k-points, 2 steps) on 16 vCPUs (AMD EPYC), summing to 7.2 min.", "r²SCAN+U+rVV10 single point with band energies, 3 runs (28 atoms, 48 k-points, spin-polarised): from 1.8 min (bands at 17 k-points) to 2.9 min (bands at 83 k-points) on 16 vCPUs (AMD EPYC), summing to 6.6 min.", "Together these used 6.2 vCPU-hours."]}}